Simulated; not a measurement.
{"formula": "CaCuZnSn2", "space_group": "I-4m2", "property": "electric field gradients and quadrupole couplings", "method": {"name": "r²SCAN", "program": "dft", "known_error": "In our tests on 74 crystals, 83 quadrupole couplings of various elements lay typically 10% from the measured ones, and within 25% four times in five, though small ones can be far off."}, "notes": ["The gradients are for atoms at rest. Vzz is the tensor's principal value of largest size. A coupling is the size of eQVzz/h, for the isotope's tabulated quadrupole moment Q (Stone, IAEA, INDC(NDS)-0833, 2021).", "Spin–orbit coupling is left out, which can move the gradients at and beside Sn. In our tests it moved some heavy elements' by next to nothing, and Bi's in Bi₂Se₃ by over half."], "caution": "Some of these results are doubtful; see the notes after them.", "values": {"sites": {"Ca": {"Vzz_1e21_V_per_m2": 0.62, "asymmetry": 0.0, "isotope": "43Ca", "quadrupole_coupling_size_MHz": 0.616, "highest_NQR_line_MHz": 0.132}, "Cu": {"Vzz_1e21_V_per_m2": -1.3, "asymmetry": 0.0, "Vzz_axis": "along c", "isotope": "63Cu", "quadrupole_coupling_size_MHz": 6.92, "highest_NQR_line_MHz": 3.46}, "Zn": {"Vzz_1e21_V_per_m2": -2.03, "asymmetry": 0.0, "isotope": "67Zn", "quadrupole_coupling_size_MHz": 6.0, "highest_NQR_line_MHz": 1.8}, "Sn": {"Vzz_1e21_V_per_m2": 8.18, "asymmetry": 0.23}}}, "structure": {"cell": {"a": 4.386, "c": 11.561}, "sites": [["Ca", "2a", 0, 0, 0], ["Cu", "2c", 0, 0.5, 0.25], ["Zn", "2d", 0, 0.5, 0.75], ["Sn", "4e", 0, 0, 0.3784]], "relaxed_in": "r²SCAN", "starting_structure": "a calculated one from the Alexandria database"}, "ground_state": {"method": "r²SCAN", "program": "dft", "energy_above_hull_meV_per_atom": 69, "magnetic_order": "none"}, "notes_on_the_results": {"notes": ["By Löwdin's projections, Cu's d orbitals hold 9.79 electrons, and dxy + dx²−y² − (dxz + dyz)/2 − dz² is +0.02, with z along the axis of Vzz. These counts move charge from anions to cations, so they compare only between sites with like neighbours, and to about 0.03 electron. A positive imbalance makes Vzz more positive, but uneven p orbitals, which aren't counted, often outweigh it.", "At Ca, Zn and Sn, a coarser mesh of k-points may change the gradient by up to a quarter, or by 0.04 × 10²¹ V/m² where it is small."]}, "run_times": {"this_property": ["r²SCAN single point with electric field gradients (5 atoms, 4,000 k-points): 18 s on 16 vCPUs (Intel Xeon).", "r²SCAN single point with electric field gradients (5 atoms, 1,600 k-points): 31 s on 4 vCPUs (AMD EPYC).", "r²SCAN single point (5 atoms, 864 k-points): 24 s on 4 vCPUs (AMD EPYC).", "Together these used 8.5 vCPU-minutes."]}}